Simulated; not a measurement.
{"formula": "Mg2VN3", "space_group": "Cmc2_1", "property": "point defect", "of": {"defect": "Mg on V's site"}, "method": {"name": "HSE06 supercell at one k-point, with the atoms held where r²SCAN left them after a search in PBEsol, and corrected for its size", "program": "VASP 6.6.1, with our DFT code for the band gap and the permittivities, and pydefect 0.10.1 for the correction", "known_error": "This sort of defect wasn't checked systematically, but donors' levels deeper than 0.1 eV were 0.3 eV from measured ones on average, and anion vacancies' 0.5 eV; it binds localised holes less deeply than our study in r²SCAN, by up to 2 eV in the widest gaps."}, "notes": ["Charges from +3 to −3 were calculated, in a supercell of 72 atoms whose images lie 9.8 Å apart. There, at one mean-value k-point, away from Γ, VASP relaxed 32 defect structures with PBEsol, and then, with r²SCAN, the best at each charge that the defect held. A relaxation stops, often at its first step in the second functional, once it is predicted to gain under 4 meV more in the first or 8 meV in the second, and that gain is counted. One that runs out of steps may have up to 50 meV left. The size correction (after Kumagai and Oba) uses a static permittivity of 10.4 to 14.4 by axis.", "This Mg has no valence electron left to give once the defect's charge is −3, so at +1 the further holes are on the host's atoms. Only the nearest neighbours are listed, so longer bonds may be left out.", "The remaining notes are on the crystal's structure and ground state.", "The gap in r²SCAN is typically 20 to 30% too narrow, by our tests."], "caution": "Some of these results are doubtful; see the notes after them.", "structure": {"cell": {"a": 9.849, "b": 5.788, "c": 5.05}, "sites": [["Mg", "8b", 0.1648, 0.1661, 0], ["V", "4a", 0, 0.3361, 0.4943], ["N", "4a", 0, 0.3641, 0.1296], ["N", "8b", 0.1484, 0.1839, 0.5824]], "relaxed_in": "r²SCAN", "starting_structure": "a calculated one from the Materials Project"}, "values": {"host_band_gap_eV": 3.06, "stable_charges": [3, 2, 1, 0, -2, -3], "transition_levels": [{"charges": "+3/+2", "above_valence_band_eV": 0.31, "below_conduction_band_eV": 2.74}, {"charges": "+2/+1", "above_valence_band_eV": 1.14, "below_conduction_band_eV": 1.92}, {"charges": "+1/0", "above_valence_band_eV": 1.38, "below_conduction_band_eV": 1.68}, {"charges": "0/-2", "above_valence_band_eV": 1.59, "below_conduction_band_eV": 1.47}, {"charges": "-2/-3", "above_valence_band_eV": 2.18, "below_conduction_band_eV": 0.88}]}, "ground_state": {"method": "r²SCAN", "program": "our DFT code", "energy_above_hull_meV_per_atom": 0, "magnetic_order": "none"}, "notes_on_the_results": {"notes": ["VASP then ran HSE06 on eight of the defect's structures and on the perfect cell, with the atoms held. Those are the states that were stable in r²SCAN or might become so, and the hybrid hasn't tested any other charge. The valence-band top is the perfect cell's highest level, moved by r²SCAN's step from its k-point to the true top, and the gap of 3.1 eV is HSE06's by our DFT code.", "As the Fermi level rises through the gap, the defect's charge goes from +3 to +2, then +1, then 0, then −2, then −3. (+3/+2) lies 0.31 eV above the valence-band top and 2.74 eV below the conduction-band bottom. (+2/+1) lies 1.14 eV above the valence-band top and 1.92 eV below the conduction-band bottom. (+1/0) lies 1.38 eV above the valence-band top and 1.68 eV below the conduction-band bottom. (0/−2) lies 1.59 eV above the valence-band top and 1.47 eV below the conduction-band bottom. It takes more than one electron at once (negative U), and there the charge −1 lies 0.18 eV higher. (−2/−3) lies 2.18 eV above the valence-band top and 0.88 eV below the conduction-band bottom.", "Counting from the valence-band top, the study from r²SCAN's energies, in the same gap, has (+3/+2) at 0.30 eV; (+2/+1) at 1.10 eV; (+1/0) at 1.25 eV; (0/−2) unsettled at 1.45 eV; (−2/−3) at 2.21 eV. That study's energy at a charge of −2 isn't plain r²SCAN's, whose self-interaction tends to spread a carrier. The trapped hole's energy is taken from its orbital, as calculated in the same structure without that carrier.", "At a charge of −3, it has 4 N at 1.96 to 2.09 Å, where V had 4 N at 1.76 to 1.86 Å. At a charge of −2, with one unpaired electron and 82% of the atoms' spin on two N, it has 4 N at 1.99 to 2.05 Å, where V had 4 N at 1.76 to 1.86 Å. At a charge of 0, with one unpaired electron and 87% of the atoms' spin on two N, it has 4 N at 1.93 to 2.03 Å, where V had 4 N at 1.76 to 1.86 Å, and lies 0.3 Å off the site, and one N atom has moved 1.6 Å off its site, and two N have formed a bond of 1.40 Å. At a charge of +1, it has 4 N at 1.91 to 2.07 Å, where V had 4 N at 1.76 to 1.86 Å, and lies 0.4 Å off the site, and one N atom has moved 1.5 Å off its site, and two N have formed a bond of 1.30 Å. At a charge of +2, with one unpaired electron and 85% of the atoms' spin on two N, it has 4 N at 1.87 to 2.18 Å, where V had 4 N at 1.76 to 1.86 Å, and lies 0.5 Å off the site, and one N atom has moved 1.5 Å off its site, and two N have formed a bond of 1.20 Å.", "At a charge of +3, HSE06 leaves a force of 1.7 eV/Å, net of any in the perfect cell, on an atom, so that state might gain up to some tenths of an eV by relaxing. With self-interaction taken out, the study in r²SCAN traps a hole 2.21 eV from the valence-band top, at a charge of −2. Methods can differ by half an eV or more on such a carrier, even on one structure.", "HSE06 often makes so wide a gap too narrow, by a few tenths of an eV or, in the widest, by over 2 eV, so levels may lie further from one edge or both than is given, and one just inside the true gap may be missed."]}, "run_times": {"this_property": ["Our DFT code, r²SCAN single point (12 atoms, 72 k-points): 5 s on 4 vCPUs (Intel Xeon 6975P-C).", "Our DFT code, HSE06 single point with band energies (12 atoms, 64 k-points, bands at 4 k-points): 47 s on 16 vCPUs (Intel Xeon).", "Our DFT code, r²SCAN single point with band energies (12 atoms, 126 k-points, bands at 4 k-points): 15 s on 4 vCPUs (Intel Xeon).", "Our DFT code, r²SCAN DFPT Γ-point phonons, permittivity and Born charges with their ground state (12 atoms, 96 k-points, further k-points of its own for the field's response): 87 s on 4 vCPUs (Intel Xeon Platinum 8175M).", "pydefect, finite-size charge corrections, 48 runs: 2 to 3 s each on 4 vCPUs (AMD EPYC), summing to 1.8 min.", "Its runs, timed or not, include those on the perfect crystal, and the semilocal search for the defect's structures."]}}